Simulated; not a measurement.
{"formula": "Sr2CaMoO6", "space_group": "P2_1/c", "property": "band gap under pressure", "method": {"name": "r²SCAN, from cells of slightly less and more volume with the shape and atoms relaxed, at 0 K", "program": "dft", "known_error": "In our tests of r²SCAN on nine mostly stiff crystals without moments, the gap's dE/d ln V was on average 1.0 eV from the measured one and its dE/dP 7 meV per GPa, though a soft crystal's error per GPa can be many times that."}, "notes": ["The remaining notes are on the crystal's structure and ground state.", "The gap in r²SCAN is typically 20 to 30% too narrow, by our tests."], "values": {"gap_slope_with_pressure_meV_per_GPa": 12.2, "gap_slope_with_log_volume_eV": -1.54, "least_direct_gap_slope_with_log_volume_eV": -1.6, "hydrostatic_bulk_modulus_GPa": 126}, "structure": {"cell": {"a": 5.749, "b": 5.871, "c": 9.979, "beta": 124.98}, "sites": [["Sr", "4e", 0.2583, 0.044, 0.7486], ["Ca", "2a", 0, 0, 0], ["Mo", "2d", 0.5, 0, 0.5], ["O", "4e", 0.191, 0.0268, 0.2733], ["O", "4e", 0.2714, 0.687, 0.04], ["O", "4e", 0.3644, 0.2322, 0.0475]], "relaxed_in": "r²SCAN", "starting_structure": "a measured one from the Crystallography Open Database"}, "ground_state": {"method": "r²SCAN", "program": "dft", "energy_above_hull_meV_per_atom": 0, "band_gap_eV": 2.77, "magnetic_order": "none"}, "notes_on_the_results": {"notes": ["With 2% less and more volume (steps of 0.02 in ln V), and the shape and atoms relaxed, the pressure changes by +2.64 and −2.40 GPa, which is a bulk modulus of 126 GPa. Each 1% of volume changes a by 0.30%, b by 0.36% and c by 0.31%, and the angles too.", "The r²SCAN gap changes by +31 meV when squeezed and by −31 meV when stretched, so dE/d ln V is −1.54 eV and dE/dP is 12.2 meV per GPa.", "The least direct gap changes by +32 meV when squeezed and by −32 meV when stretched, so its dE/d ln V is −1.60 eV and its dE/dP is 12.7 meV per GPa."]}, "run_times": {"this_property": ["r²SCAN relaxation in a fixed cell, 9 runs (20 atoms, 150 k-points): from 10 s (1 step) to 24 s (4 steps) on 16 vCPUs (AMD EPYC), summing to 2.7 min.", "r²SCAN single point with band energies, 3 runs (20 atoms, 36 k-points, bands at 60 k-points): 8 to 12 s each on 16 vCPUs (AMD EPYC), summing to 31 s.", "Together these used 52 vCPU-minutes."]}}